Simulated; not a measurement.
{"material": "amorphous SiO₂/largely crystalline HfO₂ with an oxide layer of 75% Dy and 25% Y", "family": "dipole layers between amorphous silica and largely crystalline hafnia", "design": {"dopant": "Y", "codopant": "Dy", "share": 75}, "added_cations_1e14_per_cm2": {"Dy": 5.44, "Y": 1.81}, "method": "Learned potentials made this structure. NEP89 quenched the two films, and PET-MAD relaxed them, and then, with every mass set to 25 u, melted the middle of the stack at 5000 K, held it at 3200 K for 4.5 ps, cooled it to 1400 K in 9 ps and then to 100 K, and relaxed it. r²SCAN in our DFT code at 500 eV (PAW, Γ point, dipole correction) then relaxed it for up to 12 steps, towards 0.12 eV/Å. Atoms tagged 0 stayed where the potentials put them, and those tagged 2 moved as one body. The undoped stacks' and crystalline oxides' values were calculated beforehand in our DFT code, with the same PAW files. A threshold shift is the vacuum step of a blank, which is the same stack with a layer of HfO₂, less this stack's. The learned potential is poor for open 4f shells, so it melted Y in place of Dy, and only the DFT relaxation tells the two apart. There Dy is trivalent, with its 4f electrons held in the core, so their levels are left out of the gap.", "check_against_measurements": "This method missed its check: for six elements, differences between mean shifts were 0.32 V off, where 0.25 was allowed and predicting no change gives 0.44. That supports a large change's direction, and not its size. The other quantities are unchecked. Measured with Dy alone, in other stacks: about −0.25 V from a 1 nm cap, of which an unknown share reached the interface (Van Elshocht et al., Journal of Vacuum Science and Technology B 27, 209, 2009). Measured with Y alone, in other stacks: −0.14 V for 0.1 nm of its oxide, and −0.22 V for 0.7 nm (Zheng et al., IEEE Transactions on Electron Devices, 2022).", "limits": "There is no silicon channel, gate metal or fixed charge, and the layer was put at the interface by hand. The potentials have no explicit long-range electrostatics. PET-MAD's energies favour large dipoles more than r²SCAN's do, so it probably exaggerates differences between layers. The slab's free faces can set its gap. The melt's height is fixed by an assumed volume for each oxide, which the added thickness mostly repeats.", "note": "This is one small glass. Its step scatters from glass to glass by 0.6 to 1.2 V, depending on the layer, so only the mean of many is a prediction. A state's shares are as our DFT code divides it among the atoms, and another division would give other shares.", "caution": "Some of these results are doubtful; see the notes after them.", "zero_of_the_shifts": "The blank only adds HfO₂ to HfO₂, which should shift nothing, yet its vacuum step lies 0.26 ± 0.05 V from that of the stack with no layer, for an unknown cause. So the zero of these shifts is unsure by about that much, and those from the blank were mostly more negative than the measured ones.", "threshold_shift_of_all_cells_V": {"mean": -0.321, "standard_error": 0.068, "cells": 128, "mean_from_the_stack_with_no_layer": -0.056}, "r2SCAN": {"vacuum_step_hafnia_less_silica_eV": -0.538, "slab_gap_eV": 4.398, "highest_filled_state_shares": {"O": 0.93, "Si": 0.0, "Hf": 0.02, "Dy": 0.05, "Y": 0.0}, "lowest_empty_state_shares": {"O": 0.42, "Si": 0.0, "Hf": 0.57, "Dy": 0.0, "Y": 0.0}, "threshold_shift_V": -1.239, "largest_force_left_eV_per_angstrom": 0.108, "dopants": {"Dy": {"effective_coordination_number": 5.22, "oxygen_bond_angstrom": 2.239, "share_of_its_oxygens_on_Si": 0.46, "share_of_its_oxygens_on_Hf": 0.5}, "Y": {"effective_coordination_number": 4.95, "oxygen_bond_angstrom": 2.254, "share_of_its_oxygens_on_Si": 0.4, "share_of_its_oxygens_on_Hf": 0.4}}, "Si_O_Si_bridges": 42, "oxygens_on_one_Si": 12, "O_O_bonds": 0}, "structure_from_the_learned_potentials": {"cell_angstrom": [10.5, 10.5, 30.0], "elements": "O O Si O Si Si Si O O O O Si O O O O O O O Si O Si O Si O Si Si O O Si O Si O O O O O Si O O Si O Si Si O O Si O O O O Si Si O O O Si O Si O O O O O O O O Si O Si Si O O O O O Hf O O Hf Hf Hf O O Hf O O O O O Hf O O Hf Hf Hf Hf O O O O O Hf O Hf O O O Hf O O O O O O O Hf Hf Hf Hf Hf O Hf Hf O O O O O O Hf O O Hf O O O Hf O O Hf O O O Dy O Y Dy Dy Y O O Dy O O O O O O O O O Dy Dy", "tags": "10101110010010010110101010010010010000111011101000000100111001110110001011212111111121122221121212111121122121122222111111212111111121111221111111111111111111111111", "positions_angstrom": [[4.07, 1.6, 10.202], [4.858, 1.587, 7.808], [4.877, 6.741, 9.696], [4.294, 5.002, 6.886], [0.59, 2.099, 13.08], [5.214, 2.322, 11.163], [2.826, 8.256, 14.41], [9.667, 4.363, 6.29], [8.791, 8.791, 8.434], [0.41, 4.956, 14.038], [9.619, 6.216, 7.954], [8.195, 3.984, 6.911], [2.847, 6.769, 15.047], [8.882, 0.385, 5.339], [7.023, 5.058, 6.555], [1.112, 3.249, 12.08], [2.601, 3.229, 6.075], [5.598, 1.332, 12.381], [8.883, 2.644, 10.94], [2.325, 1.642, 6.175], [3.438, 9.045, 15.766], [7.65, 1.052, 6.185], [9.986, 7.266, 16.034], [9.894, 7.629, 8.69], [4.363, 3.488, 11.996], [5.708, 5.776, 7.143], [1.197, 8.036, 6.414], [9.064, 7.174, 12.638], [0.794, 8.129, 8.012], [0.125, 5.529, 6.86], [5.386, 7.733, 10.899], [8.999, 10.402, 8.44], [2.305, 1.253, 7.778], [5.054, 6.043, 12.874], [0.942, 1.291, 5.433], [7.701, 0.554, 7.737], [5.988, 5.991, 8.731], [3.509, 1.893, 8.685], [8.356, 0.15, 12.165], [6.45, 8.327, 13.331], [4.038, 5.074, 11.98], [0.524, 9.231, 5.562], [5.22, 7.682, 12.542], [4.158, 10.48, 16.224], [9.622, 2.309, 13.714], [8.339, 3.732, 8.508], [1.075, 4.784, 12.618], [3.242, 3.494, 8.695], [4.696, 9.592, 7.251], [5.389, 7.23, 6.481], [7.774, 2.646, 6.132], [4.857, 0.524, 6.55], [4.173, 8.086, 7.159], [8.267, 5.199, 10.767], [3.883, 7.493, 8.653], [3.593, 0.827, 5.566], [7.954, 3.712, 10.116], [3.849, 8.371, 13.119], [9.387, 6.28, 11.329], [1.544, 5.079, 7.52], [6.196, 0.616, 5.652], [0.257, 0.845, 12.028], [4.048, 5.589, 10.462], [9.8, 7.473, 10.28], [0.556, 6.672, 5.794], [9.423, 0.368, 9.882], [2.621, 5.286, 12.673], [10.387, 0.167, 5.919], [2.803, 8.039, 6.298], [2.924, 4.26, 7.29], [9.266, 1.115, 11.275], [10.269, 0.291, 7.53], [4.916, 2.684, 21.392], [8.37, 0.987, 21.85], [5.986, 4.44, 22.837], [9.669, 2.594, 19.059], [1.711, 6.186, 23.814], [4.934, 6.188, 21.371], [1.89, 2.639, 18.245], [8.915, 4.411, 19.804], [6.598, 6.342, 18.06], [3.268, 8.037, 17.992], [5.264, 0.33, 15.099], [8.392, 7.844, 21.87], [9.396, 0.938, 23.592], [7.624, 9.614, 20.37], [0.309, 0.865, 20.623], [5.985, 0.939, 22.844], [8.182, 2.687, 23.938], [3.041, 7.938, 23.775], [6.874, 6.192, 22.219], [5.182, 3.619, 14.707], [9.777, 6.178, 19.12], [1.712, 9.683, 23.817], [3.941, 7.913, 21.902], [6.875, 2.689, 22.219], [6.931, 2.583, 17.933], [8.18, 6.182, 23.934], [5.019, 2.568, 18.037], [3.186, 1.236, 16.136], [9.799, 9.702, 18.988], [7.647, 4.52, 18.073], [9.398, 4.438, 23.579], [0.378, 8.062, 20.617], [8.876, 0.92, 19.852], [3.037, 0.936, 23.765], [10.46, 2.68, 22.876], [4.641, 10.033, 17.694], [6.875, 9.69, 22.222], [8.378, 4.455, 21.815], [2.525, 6.232, 21.97], [8.18, 9.684, 23.945], [10.459, 6.185, 22.878], [10.459, 9.684, 22.887], [5.984, 7.94, 22.846], [0.672, 4.433, 24.652], [3.977, 4.44, 21.914], [3.893, 0.957, 21.83], [6.197, 9.49, 18.928], [8.896, 3.471, 15.16], [1.356, 2.247, 16.323], [0.355, 4.284, 20.542], [9.397, 7.938, 23.588], [8.976, 7.883, 19.887], [3.039, 4.44, 23.764], [3.043, 4.357, 19.986], [2.952, 8.094, 19.978], [2.54, 9.632, 21.968], [7.401, 2.689, 20.138], [0.091, 0.834, 16.349], [3.588, 3.886, 18.081], [5.096, 9.691, 20.985], [0.671, 0.938, 24.661], [1.314, 2.552, 20.147], [6.445, 6.77, 16.104], [5.191, 7.731, 18.697], [7.666, 8.205, 18.196], [1.71, 2.685, 23.812], [0.67, 7.932, 24.659], [4.89, 5.342, 17.615], [1.41, 9.714, 20.013], [7.401, 6.249, 20.138], [2.809, 0.876, 20.124], [2.445, 2.69, 21.945], [1.386, 6.158, 20.032], [1.394, 8.838, 14.006], [10.099, 9.346, 16.794], [4.1, 2.083, 14.1], [10.043, 9.18, 12.98], [6.962, 10.441, 13.797], [7.349, 0.631, 18.352], [7.576, 2.349, 16.076], [4.731, 5.474, 15.368], [1.713, 9.304, 18.018], [2.779, 4.107, 16.219], [8.753, 9.401, 14.673], [7.99, 4.985, 14.491], [2.206, 6.377, 17.923], [6.422, 3.126, 10.376], [0.31, 5.548, 11.438], [10.46, 3.773, 16.365], [1.744, 1.929, 14.178], [1.043, 5.723, 16.017], [8.156, 7.063, 14.768]]}, "structure_after_r2SCAN": {"cell_angstrom": [10.5, 10.5, 30.0], "elements": "O O Si O Si Si Si O O O O Si O O O O O O O Si O Si O Si O Si Si O O Si O Si O O O O O Si O O Si O Si Si O O Si O O O O Si Si O O O Si O Si O O O O O O O O Si O Si Si O O O O O Hf O O Hf Hf Hf O O Hf O O O O O Hf O O Hf Hf Hf Hf O O O O O Hf O Hf O O O Hf O O O O O O O Hf Hf Hf Hf Hf O Hf Hf O O O O O O Hf O O Hf O O O Hf O O Hf O O O Dy O Y Dy Dy Y O O Dy O O O O O O O O O Dy Dy", "tags": "10101110010010010110101010010010010000111011101000000100111001110110001011212111111121122221121212111121122121122222111111212111111121111221111111111111111111111111", "positions_angstrom": [[4.024, 1.54, 10.193], [4.858, 1.587, 7.808], [4.864, 6.717, 9.695], [4.294, 5.002, 6.886], [0.543, 1.975, 12.946], [5.182, 2.23, 11.17], [2.649, 7.962, 14.354], [9.667, 4.363, 6.29], [8.791, 8.791, 8.434], [0.36, 4.772, 13.869], [9.619, 6.216, 7.954], [8.195, 3.984, 6.911], [2.63, 6.482, 15.01], [8.882, 0.385, 5.339], [7.023, 5.058, 6.555], [1.108, 3.097, 11.936], [2.601, 3.229, 6.075], [5.548, 1.23, 12.379], [8.806, 2.564, 10.935], [2.325, 1.642, 6.175], [3.294, 8.702, 15.704], [7.65, 1.052, 6.185], [9.761, 6.922, 15.924], [9.894, 7.629, 8.69], [4.335, 3.406, 11.98], [5.708, 5.776, 7.143], [1.197, 8.036, 6.414], [8.976, 7.001, 12.585], [0.794, 8.129, 8.012], [0.125, 5.529, 6.86], [5.34, 7.668, 10.932], [8.999, 10.402, 8.44], [2.305, 1.253, 7.778], [5.009, 5.901, 12.845], [0.942, 1.291, 5.433], [7.701, 0.554, 7.737], [5.988, 5.991, 8.731], [3.509, 1.893, 8.685], [8.256, 0.06, 12.217], [6.337, 8.23, 13.393], [4.002, 4.98, 11.898], [0.524, 9.231, 5.562], [5.144, 7.572, 12.576], [3.966, 10.145, 16.156], [9.574, 2.204, 13.583], [8.339, 3.732, 8.508], [1.036, 4.638, 12.46], [3.242, 3.494, 8.695], [4.696, 9.592, 7.251], [5.389, 7.23, 6.481], [7.774, 2.646, 6.132], [4.857, 0.524, 6.55], [4.173, 8.086, 7.159], [8.171, 5.127, 10.73], [3.883, 7.493, 8.653], [3.593, 0.827, 5.566], [7.895, 3.632, 10.099], [3.69, 8.127, 13.088], [9.331, 6.167, 11.258], [1.544, 5.079, 7.52], [6.196, 0.616, 5.652], [0.178, 0.701, 11.956], [4.049, 5.516, 10.392], [9.775, 7.425, 10.279], [0.556, 6.672, 5.794], [9.321, 0.31, 9.907], [2.559, 5.2, 12.529], [10.387, 0.167, 5.919], [2.803, 8.039, 6.298], [2.924, 4.26, 7.29], [9.151, 1.029, 11.314], [10.269, 0.291, 7.53], [4.667, 2.182, 21.178], [8.098, 0.522, 21.644], [5.72, 3.938, 22.628], [9.479, 2.097, 18.863], [1.445, 5.684, 23.605], [4.684, 5.689, 21.155], [1.674, 2.242, 18.057], [8.677, 3.906, 19.595], [6.406, 5.864, 17.869], [3.059, 7.531, 17.811], [5.082, 0.024, 15.048], [8.12, 7.326, 21.651], [9.13, 0.435, 23.383], [7.41, 9.142, 20.183], [0.064, 0.376, 20.455], [5.718, 0.437, 22.635], [7.916, 2.185, 23.729], [2.774, 7.436, 23.566], [6.608, 5.69, 22.01], [5.136, 3.268, 14.753], [9.54, 5.685, 18.921], [1.445, 9.181, 23.608], [3.685, 7.408, 21.705], [6.608, 2.186, 22.01], [6.715, 2.067, 17.661], [7.914, 5.679, 23.725], [4.825, 2.183, 17.815], [2.961, 0.865, 16.016], [9.593, 9.228, 18.798], [7.467, 3.983, 17.744], [9.132, 3.936, 23.37], [0.138, 7.576, 20.433], [8.649, 0.439, 19.66], [2.77, 0.433, 23.556], [10.193, 2.177, 22.666], [4.444, 9.712, 17.624], [6.608, 9.187, 22.013], [8.107, 3.931, 21.604], [2.281, 5.732, 21.776], [7.913, 9.181, 23.736], [10.192, 5.683, 22.669], [10.192, 9.181, 22.678], [5.717, 7.437, 22.637], [0.405, 3.93, 24.443], [3.721, 3.941, 21.721], [3.63, 0.464, 21.63], [5.979, 9.024, 18.748], [8.659, 3.147, 15.07], [1.159, 1.919, 16.133], [0.089, 3.794, 20.373], [9.13, 7.436, 23.378], [8.76, 7.399, 19.681], [2.772, 3.937, 23.555], [2.798, 3.882, 19.81], [2.721, 7.598, 19.785], [2.29, 9.138, 21.763], [7.165, 2.2, 19.864], [-0.102, 0.507, 16.112], [3.363, 3.488, 17.896], [4.856, 9.196, 20.775], [0.405, 0.436, 24.452], [1.066, 2.071, 19.945], [6.255, 6.328, 15.932], [4.982, 7.293, 18.47], [7.441, 7.717, 18.03], [1.444, 2.182, 23.603], [0.404, 7.43, 24.45], [4.653, 4.961, 17.467], [1.176, 9.232, 19.826], [7.158, 5.69, 19.91], [2.549, 0.388, 19.912], [2.195, 2.19, 21.742], [1.138, 5.661, 19.855], [1.223, 8.585, 13.98], [10.008, 8.994, 16.606], [3.99, 1.794, 14.059], [9.908, 9.004, 12.896], [6.997, 10.458, 14.021], [7.162, 0.14, 18.113], [7.408, 1.708, 15.729], [4.509, 5.14, 15.237], [1.512, 8.817, 17.833], [2.594, 3.732, 16.024], [8.677, 9.138, 14.621], [7.916, 4.708, 14.359], [1.998, 5.871, 17.792], [6.368, 3.037, 10.338], [0.234, 5.391, 11.291], [10.25, 3.444, 16.209], [1.675, 1.733, 14.036], [0.801, 5.387, 15.896], [7.966, 6.815, 14.646]]}, "notes_on_the_results": {"known_limit": "Where our DFT code holds a lanthanide's 4f shell in the core, it uses pslibrary's PAW files with an added f projector. That projector was set by agreement with VASP, so a repeat in VASP isn't wholly independent. "}, "run_times": ["melt and quench of 2 cells with the learned potential PET-MAD, 64 runs (164 atoms): 2,912 to 4,964 s each on 4 vCPUs (AMD EPYC, Intel Xeon).", "r²SCAN relaxation in our DFT code, 128 runs (164 atoms): 131 to 1,145 s each on 16 vCPUs (AMD EPYC, Intel Xeon).", "HSE06 single point in our DFT code, 4 runs (164 atoms): 548 to 1,209 s each on 16 vCPUs (AMD EPYC, Intel Xeon)."]}